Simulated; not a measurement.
{"formula": "Ca2MgGe2", "space_group": "P4/mbm", "property": "orbital make-up of the electronic states", "method": {"name": "r²SCAN, with Löwdin's projections of the states", "program": "our DFT code", "known_error": "In our tests on 61 crystals, our DFT code and VASP agreed within 0.05 eV on a centre and 1 point on a share nine times in ten, but another choice of orbitals often changes a share by 10 to 60% of itself, and typically moves a centre by 0.1 eV, or by 0.3 for an early metal's d and 0.7 for a metal's p."}, "notes": ["Our DFT code projects the states on free atoms' orbitals, made orthogonal by Löwdin's method, and our own script averages over energy, so counts and shares are approximate.", "A shell's centre is the mean energy of the middle 80% of its filled states, over all its element's atoms, and its marks are the means around their 10% and 90% points. Its count includes its share of the bonds, so a formally empty shell has one too.", "Energies are from the Fermi level, and states are counted down to −17 eV. A shell may have gaps between its marks, so its centre is a mean and needn't be a level. Weight in a distant band can pull a mark far out, and the centre too.", "Densities of states are of both spins, and are converged to about 5%, except beside narrow peaks and in dips. Those at the Fermi level are averaged over about 0.1 eV, so beside a steep edge they take in its tail.", "The rest of the states lies in shells that aren't named, such as most elements' outer s, or in no orbital, as between the atoms. Most metals' empty p shells aren't projected on, so their neighbours' counts and shares take in part of that weight.", "The empty d shell of Ca is projected on for the shares, and not for the counts.", "The d shell of Ca is wide enough to take in part of the neighbours' states, so its weight at the Fermi level can be too high."], "caution": "The crystal's structure or ground state is in some doubt; see the notes after the results.", "structure": {"cell": {"a": 7.281, "c": 4.535}, "sites": [["Ca", "4g", 0.1718, 0.6718, 0], ["Mg", "2b", 0, 0, 0.5], ["Ge", "4h", 0.3762, 0.8762, 0.5]], "relaxed_in": "r²SCAN", "starting_structure": "a calculated one from the Alexandria database"}, "values": {"filled_shells": {"Ge 4s": {"electrons_per_atom": 1.7, "centre_eV": -8.13, "lower_mark_eV": -9.7, "upper_mark_eV": -4.7}, "Ge 4p": {"electrons_per_atom": 3.8, "centre_eV": -1.97, "lower_mark_eV": -4.5, "upper_mark_eV": -0.5}}, "states_at_the_fermi_level_per_eV_per_atom": 0.4, "mean_states_per_eV_per_atom_in_ranges_from_the_fermi_level": {"−1.5 to 0 eV": 0.57, "−0.3 to 0 eV": 0.45, "0 to 0.3 eV": 0.31, "0 to 1.5 eV": 0.29}, "shares_at_the_fermi_level_percent": {"Ge 4p": 48, "Ca 3d": 39, "Ge 4s": 1, "the rest": 11}, "states_at_the_fermi_level_per_eV_per_atom_of_its_element": {"Ca 3d": 0.39, "Ge 4s": 0.011, "Ge 4p": 0.48}}, "ground_state": {"method": "r²SCAN", "program": "our DFT code", "energy_above_hull_meV_per_atom": 88, "magnetic_order": "ferromagnetic"}, "notes_on_the_results": {"notes": ["Within 1.5 eV of the Fermi level the density of states, per eV and atom and averaged over about 0.1 eV, is highest (0.89) at −1.45 eV. It stays above half of that from −2.33 to −0.33 eV, which reaches beyond those 1.5 eV. Within 1.5 eV of the Fermi level it is lowest (0.16) at +1.30 eV.", "The remaining notes are on the crystal's structure and ground state.", "DFT often gives a metal weak moments that the real one lacks, so this one's may not be real."]}, "run_times": {"this_property": ["Our DFT code, r²SCAN single point with density of states, 4 runs (10 atoms, 1,215-point k-mesh for the density of states, spin-polarised): from 42 s to 90 s (both of those: 768 k-points) on 16 vCPUs, summing to 3.8 min.", "Of these, the runs added for the analysis of the shells (methods run: r²SCAN) used 24 vCPU-minutes.", "Of these, the runs added for the analysis of the Fermi level (methods run: r²SCAN) used 37 vCPU-minutes.", "A calculation may also rest on runs that weren't added for it."]}}